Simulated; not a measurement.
{"formula": "SnBiSb", "space_group": "P3m1", "property": "optical response and colour of a metal", "method": {"name": "r²SCAN+rVV10", "program": "dft", "known_error": "In our tests on 21 metals, its reflectance near 633 nm missed the measured one by 4 percentage points in the median, but by 19 to 28 in copper, TiN and AuAl₂, and in an earlier test by 38 in VN."}, "notes": ["The spectrum is that of independent particles, without local fields or spin–orbit coupling. The free electrons' damping isn't calculated, but taken as 0.1 eV. The transitions between bands are smeared by 0.1 eV, and their lifetimes, which would smooth peaks and dips, are left out.", "A reflectance is a flat surface's at normal incidence, and the colour is that of its mirror reflection in daylight. They and ε are means over polarisations. The film is free-standing and has that mean ε, and the sunlight is AM1.5G. The sphere is far smaller than the wavelength, and a value for a range is a mean over photon energy.", "The lowest plasmon is taken as the first energy at which ε₁ rises through zero with an ε₂ under 2, or under 5 if that zero is sharp. The strongest peak of energy loss can lie far higher."], "values": {"unscreened_plasma_energy_of_free_electrons_eV": 9.75, "least_unscreened_plasma_energy_over_polarisations_eV": 9.66, "polarisation_of_plasmon_and_onset": "none, as they are those of the mean ε", "lowest_plasmon_eV": 5.12, "interband_onset_eV": null, "reflectance_percent": {"450 nm": 93, "550 nm": 93, "633 nm": 93, "650 nm": 93}, "permittivity_at_633_nm": {"ε1": -37, "ε2": 8.9}, "interband_ε2": {"0.5 eV": 135, "0.75 eV": 65, "1 eV": 61, "1.25 eV": 32, "1.5 eV": 18, "2 eV": 7.1, "3 eV": 2.0, "5 eV": 1.2}, "plasmonic_quality_−ε1/ε2_at_633_nm": 4.2, "colour_CIELAB": {"L*": 97, "a*": 0, "b*": 0, "C*": 0}, "sunlight_absorbed_by_an_opaque_piece_percent": 7, "daylight_through_a_10_nm_film_percent": 20, "width_of_hyperbolic_range_eV": 0.0, "absorption_of_a_small_sphere_in_water_um2_per_um3": {"400 to 700 nm": 3.3, "700 to 1350 nm": 0.72}, "mean_interband_ε2_from_800_to_2500_nm": 56}, "structure": {"cell": {"a": 4.386, "c": 5.442}, "sites": [["Sn", "1a", 0, 0, 0], ["Bi", "1b", "1/3", "2/3", 0.3418], ["Sb", "1c", "2/3", "1/3", 0.6934]], "relaxed_in": "r²SCAN+rVV10", "starting_structure": "a calculated one from the Alexandria database"}, "ground_state": {"method": "r²SCAN+rVV10", "program": "dft", "energy_above_hull_meV_per_atom": 64, "magnetic_order": "none"}, "notes_on_the_results": {"notes": ["The free electrons' plasma energy is 9.75 eV (9.7 across c and 9.9 along c). With the transitions between bands, the lowest plasmon lies at 5.12 eV, where the mean ε₁ rises through zero and ε₂, with the free electrons' part, is 1.6. By axis, the lowest plasmons are: 5.09 eV across c and 5.17 eV along c.", "Up to 8 eV, the mean ε₂ of the transitions between bands has local peaks of 136 at 0.5 eV and 7.5 at 6.1 eV. It is already over 1 at 0.3 eV, the lowest energy that is looked at, so no onset is given. But it falls under 1 higher up. Counting only energies below 5 eV, it stays there longest from 3.87 eV, and that stretch ends at 4.87 eV. A clear window, in which it stays under 1 just above the plasmon, is looked for only where the plasmon lies under 5 eV.", "Between 0.5 and 5 eV, a small sphere of it in water absorbs with its most prominent peak at 4.47 eV, where its cross-section for each volume is 484 μm² per μm³ and ε is −3.8 + 0.89i for the polarisation that absorbs most. The sphere's plasmon needs ε₁ near −3.5 and a small ε₂.", "From 5.10 eV to 5.16 eV, ε₁ is negative for one polarisation and positive for another. But to count as hyperbolic it has to be larger in size than ε₂ in both, and no such range is 0.05 eV wide. Within that stretch it comes nearest at 5.13 eV, where ε is 0.23 + 1.8i across c and −0.22 + 1.5i along c."]}, "run_times": {"this_property": ["r²SCAN+rVV10 single point with independent-particle optics (3 atoms, 800 k-points, 50 bands, k·p interpolation between the k-points): 45 s on 4 vCPUs (AMD EPYC)."]}}